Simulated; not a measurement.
{"formula": "Ba3RhAu", "space_group": "P2_1/m", "property": "Bader charges", "method": {"name": "r²SCAN, with Bader's analysis of the density", "program": "our DFT code", "known_error": "In our tests on over 100 crystals, our DFT code's and VASP's mean charges of an element differed by 0.01 e in the median, and by about 0.3 e at most, in perchlorates, where our DFT code's match a calculation with all the electrons."}, "notes": ["Sites are numbered by element in the order of the structure's list, and are given only where an element's atoms differ by 0.05 e or more.", "A Bader charge is not an oxidation state: in a salt it's usually smaller, and in an alloy it also counts how the atoms share the space.", "Our own script averages the atoms' charges, and gives any maximum of the density on a bond between two like atoms of a non-metal or metalloid to those atoms.", "Electrons between the atoms, as in an electride, count as an atom's unless the density has a maximum there.", "The values leave out spin–orbit coupling."], "structure": {"cell": {"a": 9.309, "b": 4.418, "c": 9.603, "beta": 103.23}, "sites": [["Ba", "2e", 0.0666, 0.25, 0.3379], ["Ba", "2e", 0.2521, 0.25, 0.977], ["Ba", "2e", 0.6076, 0.25, 0.3604], ["Rh", "2e", 0.1828, 0.25, 0.6874], ["Au", "2e", 0.6783, 0.25, 0.7387]], "relaxed_in": "r²SCAN", "starting_structure": "a calculated one from the Alexandria database"}, "values": {"mean_charges_e": {"Ba": 1.01, "Rh": -1.63, "Au": -1.39}, "charges_of_unlike_sites_e": {"Ba1": 1.07, "Ba2": 0.86, "Ba3": 1.08}, "mean_basin_volumes_Å3": {"Ba": 35.4, "Rh": 38.3, "Au": 47.7}}, "ground_state": {"method": "r²SCAN", "program": "our DFT code", "energy_above_hull_meV_per_atom": 33, "magnetic_order": "none"}, "run_times": {"this_property": ["Our DFT code, r²SCAN single point with Bader charges (10 atoms, 240 k-points): 16 s on 16 vCPUs (AMD EPYC)."]}}